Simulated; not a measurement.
{"formula": "RbYTe2", "space_group": "P6_3/mmc", "property": "effective masses", "method": {"name": "r²SCAN+rVV10 without spin–orbit coupling or phonons, as the bare bands' conductivity masses, averaged over each edge's carriers at 300 K", "program": "The DFT code and BoltzTraP2 26.3.1", "known_error": "In our tests against HSE06 with spin–orbit coupling, r²SCAN's mean masses were 8% off for the electrons of 12 semiconductors and 13% off for the holes of nine, which were mostly too light."}, "notes": ["A carrier's mass is the harmonic mean over directions.", "The distance to the next band is the least at one k-point, among the states within 0.1 eV of the edge.", "Spin–orbit coupling on its heavy atoms can change the masses markedly.", "Spin–orbit coupling splits a degenerate valence top, and can make the holes' density-of-states mass lighter.", "The remaining notes are on the crystal's structure and ground state.", "The gap in r²SCAN+rVV10 is typically 20 to 30% too narrow, by our tests.", "With spin–orbit coupling a gap in r²SCAN+rVV10 is usually too narrow, so it needn't be nearer the real one than the gap without."], "values": {"electron_mass_mₑ": 0.52, "electron_masses_by_direction_mₑ": {"in the ab plane": 0.47, "along c": 0.68}, "electron_density_of_states_mass_mₑ": 1.3, "effective_density_of_conduction_states_at_300_K_per_cm3": 3.9e+19, "conduction_bottom_at": "M", "distance_to_the_next_conduction_band_eV": 0.17, "hole_mass_mₑ": 0.64, "hole_masses_by_direction_mₑ": {"in the ab plane": 0.43, "along c": 31}, "hole_density_of_states_mass_mₑ": 1.9, "effective_density_of_valence_states_at_300_K_per_cm3": 6.7e+19, "valence_top_at": "Γ", "distance_to_the_next_valence_band_eV": 0.0}, "structure": {"cell": {"a": 4.48, "c": 16.929}, "sites": [["Rb", "2c", "1/3", "2/3", 0.25], ["Y", "2a", 0, 0, 0], ["Te", "4f", "1/3", "2/3", 0.6009]], "relaxed_in": "r²SCAN+rVV10", "starting_structure": "a calculated one from the Materials Project"}, "ground_state": {"method": "r²SCAN+rVV10", "program": "dft", "energy_above_hull_meV_per_atom": 0, "magnetic_order": "none"}, "notes_on_the_results": {"notes": ["Two bands meet at the valence top."]}, "run_times": {"this_property": ["r²SCAN+rVV10 single point with band energies (8 atoms, 50 k-points, bands at 24 k-points): 10 s on 4 vCPUs (AMD EPYC).", "r²SCAN+rVV10 single point with band energies, 5 runs (8 atoms, 50 k-points): from 8 s (bands at 112 k-points) to 13 s (bands at 320 k-points) on 16 vCPUs (AMD EPYC), summing to 48 s.", "BoltzTraP2, band interpolation and Boltzmann transport (8 atoms, 7 bands, 332 irreducible k-points): 18 s on 4 vCPUs (Intel Xeon).", "Together these used 15 vCPU-minutes."]}}